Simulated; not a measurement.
{"formula": "Ta4ZnGa", "space_group": "P4/mcc", "property": "electric field gradients and quadrupole couplings", "method": {"name": "r²SCAN", "program": "dft", "known_error": "In our tests on 74 crystals, 83 quadrupole couplings of various elements lay typically 10% from the measured ones, and within 25% four times in five, though small ones can be far off."}, "notes": ["The gradients are for atoms at rest. Vzz is the tensor's principal value of largest size. A coupling is the size of eQVzz/h, for the isotope's tabulated quadrupole moment Q (Stone, IAEA, INDC(NDS)-0833, 2021).", "Spin–orbit coupling is left out, which can move the gradients at and beside Ta. In our tests it moved some heavy elements' by next to nothing, and Bi's in Bi₂Se₃ by over half."], "caution": "Some of these results are doubtful; see the notes after them.", "values": {"sites": {"Ta": {"Vzz_1e21_V_per_m2": -10.2, "asymmetry": 0.55, "isotope": "181Ta", "quadrupole_coupling_size_MHz": 782, "highest_NQR_line_MHz": 162}, "Zn": {"Vzz_1e21_V_per_m2": 2.54, "asymmetry": 0.0, "isotope": "67Zn", "quadrupole_coupling_size_MHz": 7.5, "highest_NQR_line_MHz": 2.25}, "Ga": {"Vzz_1e21_V_per_m2": 6.58, "asymmetry": 0.0, "Vzz_axis": "along c (towards a neighbouring Ga)", "isotope": "69Ga", "quadrupole_coupling_size_MHz": 27.2, "highest_NQR_line_MHz": 13.6}}}, "structure": {"cell": {"a": 6.276, "c": 5.059}, "sites": [["Ta", "8m", 0.1538, 0.3417, 0], ["Zn", "2a", 0, 0, 0.25], ["Ga", "2c", 0.5, 0.5, 0.25]], "relaxed_in": "r²SCAN", "starting_structure": "a calculated one from the Alexandria database"}, "ground_state": {"method": "r²SCAN", "program": "dft", "energy_above_hull_meV_per_atom": 34, "magnetic_order": "none"}, "notes_on_the_results": {"notes": ["By Löwdin's projections, Ga's p orbital along the axis of Vzz holds 0.77 electrons, and the two across it 1.00 each on average. These counts move charge from anions to cations, so they compare only between sites with like neighbours, and to about 0.03 electron. In our tests such counts followed large changes of a gradient, but not always those of about 10%.", "At Ta and Zn, a coarser mesh of k-points may change the gradient by up to a quarter, or by 0.04 × 10²¹ V/m² where it is small."]}, "run_times": {"this_property": ["r²SCAN single point with electric field gradients (12 atoms, 882 k-points): 10 s on 16 vCPUs (AMD EPYC).", "r²SCAN single point with electric field gradients (12 atoms, 432 k-points): 17 s on 4 vCPUs (AMD EPYC).", "r²SCAN single point (12 atoms, 432 k-points): 25 s on 4 vCPUs (AMD EPYC).", "Together these used 5.5 vCPU-minutes."]}}